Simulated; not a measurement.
{"formula": "Sc2Zn3Sn3", "space_group": "Pmmm", "property": "relaxed structure and formation energy", "method": {"name": "r²SCAN", "program": "dft", "known_error": "On alloys and other crystals with few anions or none in our tests, it missed measured formation enthalpies by 0.05 eV per atom and volumes by 1.5% on average. Its competing phases and elements may have used any of our builds. Put on one zero, their energies agreed within 0.13 meV per atom in nine of ten, but about one magnetic run in fifty ended in another state."}, "notes": ["A learned potential took the relaxation's first steps, and DFT finished it. No distortion of lower symmetry was looked for, except any that an order of spins or orbitals brings, so the crystal may be unstable against one.", "The values with spin–orbit coupling rest on a further run, with no atom moved. All the others leave it out.", "The hull is built from a list of measured and predicted phases of these elements, in the same method. Most of those were relaxed by a learned potential and then loosely by DFT, which in a few left the potential's cell as it was.", "In our tests the cohesive energies of 22 transition metals missed by 0.4 eV per atom on average, and a compound carries its elements' errors in proportion.", "The states at the Fermi level are averaged over about 0.1 eV.", "A label such as Zn1 counts that element's sites, in the structure's order.", "The formation energy is relative to hcp Sc (ferromagnetic in r²SCAN, unlike the real metal; the moments lower that metal by about 40 meV per Sc atom), hcp Zn and grey Sn.", "Our list of phases has no other structure of this formula, so none was compared.", "r²SCAN puts grey tin, the reference for Sn, about 0.1 eV per atom too far below white tin, the metal (against the real difference in Mehl et al., arXiv:2010.07168). So a metal's formation energy can be about 0.1 eV too high for each Sn atom, as our fit to measured intermetallics also finds, with a wide scatter. That changes its energy above the hull only where elemental Sn is a competing phase."], "values": {"formation_energy_eV_per_atom": -0.321, "energy_above_hull_meV_per_atom": 68, "cohesive_energy_eV_per_atom": 3.1, "band_gap_eV": 0.0, "states_at_fermi_level_per_eV_per_atom": 0.4, "unenhanced_sommerfeld_coefficient_mJ_per_K2_per_mol_of_atoms": 0.95, "density_g_per_cm3": 6.77, "volume_Å3_per_atom": 19.69, "magnetic_order": "none", "formation_energy_with_spin_orbit_eV_per_atom": -0.32, "band_gap_with_spin_orbit_eV": 0.0, "states_at_fermi_level_with_spin_orbit_per_eV_per_atom": 0.4, "dimensions_of_bonding": 3, "is_polar": false, "nearest_neighbours_Å": {"Zn–Zn": 2.89, "Zn–Sn": 2.91, "Sc–Sn": 3.0}, "neighbours": {"Sc": "6 Sn (2 at 3.00, 2 at 3.02 and 2 at 3.03 Å) and 6 Zn (2 at 3.01 and 4 at 3.06 Å) [cuboctahedron]", "Zn1": "4 Zn at 2.89 Å, 4 Sc at 3.01 Å and 4 Sn at 3.06 Å [cuboctahedron]", "Zn2": "2 Zn at 2.89 Å, 6 Sn (2 at 2.91, 2 at 3.13 and 2 at 3.14 Å) and 4 Sc at 3.06 Å [cuboctahedron]", "Sn1": "8 Zn (4 at 2.91 and 4 at 3.06 Å) and 4 Sc at 3.00 Å [cuboctahedron]", "Sn2": "4 Sc at 3.02 Å, 4 Sn at 3.06 Å and 4 Zn at 3.14 Å [cuboctahedron]", "Sn3": "4 Sc at 3.03 Å, 4 Sn at 3.06 Å and 4 Zn at 3.13 Å [cuboctahedron]"}, "lowest_mixture_of_other_formulas": [{"formula": "ScZnSn", "space_group": "P6_3/mmc", "share_of_atoms": 0.7, "formation_energy_eV_per_atom": -0.508, "structure_is_by_analogy": true}, {"formula": "Sc2Zn17", "space_group": "R-3m", "share_of_atoms": 0.158, "formation_energy_eV_per_atom": -0.212, "structure_is_by_analogy": true}, {"formula": "Sn", "share_of_atoms": 0.142}], "energy_above_that_mixture_meV_per_atom": 68}, "structure": {"cell": {"a": 4.312, "b": 4.345, "c": 8.407}, "sites": [["Sc", "2q", 0, 0, 0.2484], ["Zn", "1e", 0, 0.5, 0], ["Zn", "2t", 0.5, 0.5, 0.2296], ["Sn", "1b", 0.5, 0, 0], ["Sn", "1d", 0.5, 0, 0.5], ["Sn", "1g", 0, 0.5, 0.5]], "relaxed_in": "r²SCAN", "before_relaxation": {"source": "a calculated one from the Alexandria database", "space_group": "Pmmm", "cell": {"a": 4.352, "b": 4.422, "c": 8.392}, "sites": [["Sc", "2q", 0, 0, 0.2478], ["Zn", "1e", 0, 0.5, 0], ["Zn", "2t", 0.5, 0.5, 0.2316], ["Sn", "1b", 0.5, 0, 0], ["Sn", "1d", 0.5, 0, 0.5], ["Sn", "1g", 0, 0.5, 0.5]]}}, "notes_on_the_results": {"notes": ["No lower state came from starting with parallel or opposed spins."]}, "run_times": {"relaxation_and_ground_state": ["The learned potential PET-MAD, first guess at the structure, which DFT may not use (8 atoms): 13 s on 4 vCPUs (AMD EPYC).", "r²SCAN single point, 9 runs (8 atoms): from 9 s (192 k-points, light settings) to 20 s (512 k-points) on 4 vCPUs (AMD EPYC), summing to 2.1 min.", "r²SCAN single point, 4 runs (16 atoms, spin-polarised, light settings): from 7 s (108 k-points) to 9 s (96 k-points) on 16 vCPUs (AMD EPYC), summing to 33 s.", "r²SCAN relaxation, 2 runs (8 atoms): 9 s (252 k-points, 6 steps) and 15 s (512 k-points, 4 steps) on 16 vCPUs (AMD EPYC).", "r²SCAN single point with band energies (8 atoms, 294 k-points, bands at 254 k-points): 8 s on 16 vCPUs (AMD EPYC).", "r²SCAN single point with density of states (8 atoms, 128 k-points, 1,024-point k-mesh for the density of states): 18 s on 4 vCPUs (AMD EPYC).", "r²SCAN+SOC single point with density of states (8 atoms, 128 k-points, 1,024-point k-mesh for the density of states): 21 s on 16 vCPUs (AMD EPYC).", "Together these used 33 vCPU-minutes."]}}